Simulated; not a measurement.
{"series": "Loss of Ph from SnPhZ3 as a radical, in the gas", "what_changes": "the ligand Z, which stays", "about": "These values are gathered from the members' own records, and the series may have further members that aren't given here. A pair of members is compared in the methods that have both. The methods disagree on it if two put it in opposite orders, each by more than any stated margin, and it's otherwise too close to tell if one is within that margin. Signs are counted likewise. A percentage is null where the mean size is within the margin. Agreement between methods doesn't show that they're right.", "quantities": [{"quantity": "the reaction's enthalpy at 298 K, in kJ/mol", "methods_and_checks": ["Single points, in Gaussian bases, on PBE0-D3(BJ) structures, with shared vibrational and spin–orbit terms. CCSD(T) is in a triple-zeta basis, with MP2's correction to quadruple zeta. A member may never have been made. The check that follows covers only the members that are marked as within it. On 36 measured main-group bond enthalpies (nearly all to H, halogens or alkyls, and none of them to Ga or In), ωB97M-V is off by a mean of 10 kJ/mol (3.1%), and passes the marks that were set beforehand."], "members": [{"member": "SnH3Ph (Z = H)", "ωB97M-V": 323.5, "PBE0-D3(BJ)": 312.3, "r²SCAN-D4": 292.9, "ωB97M(2)": 331.0, "CCSD(T)": 326.3}, {"member": "SnMe3Ph (Z = Me)", "ωB97M-V": 334.4, "PBE0-D3(BJ)": 321.1, "r²SCAN-D4": 300.8, "ωB97M(2)": 341.8, "CCSD(T)": 338.2}, {"member": "SnPh4 (Z = Ph)", "ωB97M-V": 335.8, "PBE0-D3(BJ)": 321.6, "r²SCAN-D4": 297.6, "ωB97M(2)": 342.3}, {"member": "SnPhCl3 (Z = Cl)", "ωB97M-V": 320.2, "PBE0-D3(BJ)": 306.0, "r²SCAN-D4": 285.6, "ωB97M(2)": 330.7, "CCSD(T)": 326.4}], "agreement": {"margin": 4.0, "all methods": {"on_each_member's_sign": {"agree": 4, "disagree": 0}, "on_each_pair's_order": {"agree": 4, "disagree": 0, "too_close_to_tell": 2}}, "PBE0-D3(BJ) against ωB97M-V": {"on_each_member's_sign": {"agree": 4, "disagree": 0}, "on_each_pair's_order": {"agree": 4, "disagree": 0, "too_close_to_tell": 2}, "mean_difference": -13.2, "mean_absolute_difference_as_percent_of_the_mean_size": 4.0, "mean_absolute_difference_in_changes_between_members_as_percent_of_their_mean_size": 17.2}, "r²SCAN-D4 against ωB97M-V": {"on_each_member's_sign": {"agree": 4, "disagree": 0}, "on_each_pair's_order": {"agree": 4, "disagree": 0, "too_close_to_tell": 2}, "mean_difference": -34.2, "mean_absolute_difference_as_percent_of_the_mean_size": 10.4, "mean_absolute_difference_in_changes_between_members_as_percent_of_their_mean_size": 41.2}, "ωB97M(2) against ωB97M-V": {"on_each_member's_sign": {"agree": 4, "disagree": 0}, "on_each_pair's_order": {"agree": 4, "disagree": 0, "too_close_to_tell": 2}, "mean_difference": 7.98, "mean_absolute_difference_as_percent_of_the_mean_size": 2.4, "mean_absolute_difference_in_changes_between_members_as_percent_of_their_mean_size": 21.0}, "CCSD(T) against ωB97M-V": {"on_each_member's_sign": {"agree": 3, "disagree": 0}, "on_each_pair's_order": {"agree": 2, "disagree": 0, "too_close_to_tell": 1}, "mean_difference": 4.27, "mean_absolute_difference_as_percent_of_the_mean_size": 1.3, "mean_absolute_difference_in_changes_between_members_as_percent_of_their_mean_size": 23.9}}}, {"quantity": "the length of the bond that breaks, in Å", "methods_and_checks": ["Relaxed in PBE0-D3(BJ), in the DFT code. On 33 measured gas-phase bond lengths, PBE0-D3(BJ) is off by a mean of 0.009 Å (0.5%), and passes the marks that were set beforehand."], "members": [{"member": "SnH3Ph (Z = H)", "PBE0-D3(BJ)": 2.133}, {"member": "SnMe3Ph (Z = Me)", "PBE0-D3(BJ)": 2.144}, {"member": "SnPh4 (Z = Ph)", "PBE0-D3(BJ)": 2.135}, {"member": "SnPhCl3 (Z = Cl)", "PBE0-D3(BJ)": 2.105}]}]}